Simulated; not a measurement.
{"property": "hyperfine couplings of a paramagnetic defect, as ESR and ENDOR would see them", "host": "monoclinic ZrO₂", "formula": "ZrO2", "defect": "C on a site of O next to Mg on a site of Zr", "symbol": "C_O–Mg_Zr", "charge": -1, "spin_S": "1/2", "lies_on": "site 2 of O's 2 kinds (3 Zr at a mean 2.09 Å in the crystal)", "method": "Every coupling is calculated by DFT, and not measured, in the plane-wave PAW program VASP 6.6.1 (a patched build), with the tensors as in Szász, Hornos, Marsman and Gali (Phys. Rev. B 88, 075202). Each is under its method's name: the screened hybrid HSE06; DD-PBE0, an unscreened hybrid with a share of 1/ε∞ = 0.206 of exact exchange (with ε∞ from r²SCAN in our DFT code); the meta-GGA r²SCAN; or the GGA PBEsol. With less exact exchange a trapped carrier tends to spread further. The cell has 144 sites, on r²SCAN's lattice from our DFT code, with the Γ point alone, a cutoff of 405 eV and the PAW files C, Mg_pv, O and Zr_sv_GW. The starting structure and the spin came from an earlier search over sites, shapes and spins, in r²SCAN and HSE06 in our DFT code. HSE06 relaxed it at that spin, aiming at forces under 0.05 eV/Å. Each method was then made self-consistent at that one structure and spin, from HSE06's orbitals. The contact term includes VASP's perturbative term for the core's polarisation at C and O, which VASP finds with a GGA's potential in every method. It leaves out the frozen core's polarisation at Mg and Zr. The calculation is scalar-relativistic, with no spin–orbit coupling, and so has no g shift and no orbital term. It has no vibrations either. Nuclear spins, moments and abundances are from EasySpin's table, after Stone (IAEA INDC(NDS)-0658 and 0650).", "lab_check": "For nuclei other than transition-metal guests' own, the method passed its check against 73 measured couplings of 45 centres: HSE06's median error in a coupling's size was 7%, with 65 within 30%. DD-PBE0's was 7%, r²SCAN's 10% and PBEsol's 19%. HSE06's median error in 16 measured quadrupole couplings' sizes was 8%, and 58 of 71 centres had the point group of their source's model. Signs weren't checked, and many of the measured values were read from abstracts or from others' tables. Another 8 measured centres have no finished calculation.", "known_error": "In tests in HSE06 on a few centres, the largest coupling of the atom with the most spin changed by up to 7% in a cell twice as large (5 centres, in SiC, AlN, Si₃N₄ and HfO₂), by up to 3% with a higher cutoff and finer grids (9 centres), and by under 1% when relaxed further (10). In the first two of those tests, weaker couplings changed by up to 11% and 6%. All of those were at the Γ point. For five more centres in smaller cells of InGaZnO₄, In₂O₃ and ZnO, three of them at a mean-value point, the higher cutoff and finer grids changed none by over 4%. In narrower gaps the spin reaches further, and the errors are larger: for Se⁺ in Si, in PBEsol, 512 sites on a mesh changed the nearest Si's coupling by about 20%, and a weaker one by over a factor of two. Each PAW file was tested on a few small radicals or free ions, against all-electron X2C in PySCF in the same functional, with the coupling's operator by our own code. Each isotope below has VASP's error in a for the worst test with s-like spin, and for the worst with pure p or d spin, whose a comes from polarisation alone, where there was such a test. Those errors are percentages of the all-electron HSE06 value, and a positive one lies on the side away from zero. With p or d spin, much of r²SCAN's and PBEsol's difference from HSE06 in a is this error in the core's treatment, so b and the atoms' spins compare the functionals more fairly. The field gradients weren't tested in that way. Quadrupole couplings of B, Zn, Ga, Ge and In may be somewhat off. Searching 61 defects again, with three times the random moves, found a lower state at 7 of their 183 stable charges (4%).", "definitions": "Couplings are for H = S·A·I, with the state's whole spin S, and include the sign of the isotope's magnetic moment. The isotropic part a is the contact term. The axial part b is half of the dipolar principal value of largest size, so an axial tensor has a + 2b along its axis and a − b across it. At g = 2, 28.0 MHz splits a line by 1 mT. Vzz is the electric field gradient's principal value of largest size, and η is |Vxx − Vyy|/|Vzz|. In the methods other than HSE06, b and Vzz are from the principal values whose axes lie nearest to HSE06's. An atom's spin is the net spin, in electrons, of all the space that is nearer to it than to any other atom, so a vacancy's is shared among its neighbours. The parts by angular momentum are those within its PAW sphere, which misses much of a diffuse orbital and can take in some of a neighbour's. Places are in Å from the defect's middle. They and the axes are in the Cartesian frame of the primitive cell below. A small v is a vacancy.", "notes": ["In the search this charge was never the lowest, at any Fermi level in the gap, so it would be seen only out of equilibrium, as after light or irradiation.", "A small a of Zr is rough, and wasn't used in finding the point group. The couplings were calculated with VASP's fine grid doubled. "], "structure_in_HSE06": {"in_words": "One Mg lies on a 7-fold site of Zr, with 6 O at 2.03 to 2.43 Å and 1 C at 2.50 Å. One C lies between the sites, with 1 O at 1.40 Å, 3 Zr at 2.27 to 2.61 Å and 1 Mg at 2.50 Å. A 3-fold site of O is empty, 2.30 Å from the Mg and 1.39 Å from the C. Those two atoms are 2.50 Å apart.", "atoms_as_element_x_y_z_spin": ["Mg 0.75 -0.91 0.98 0.00", "C -0.63 0.91 -0.04 0.60", "O -0.44 0.73 1.34 0.13", "O 1.37 -2.19 2.42 0.00", "Zr 1.07 1.54 -1.58 0.09", "O -1.07 -1.80 0.60 0.01", "Zr -1.89 -1.09 -1.14 0.09", "O 1.78 -2.27 -0.26 0.00", "O 2.17 0.44 -0.06 0.01", "Zr -2.21 1.90 1.26 -0.02", "O 1.81 0.45 2.70 0.00", "O 0.18 0.66 -3.31 0.00", "O -3.17 0.40 0.02 0.02", "O -0.59 -2.45 -1.99 0.00", "O -0.57 2.76 -2.05 0.01", "O -1.11 3.58 0.71 0.01", "O -2.54 0.41 -2.58 0.00"]}, "spin_on_all_atoms_by_element": {"HSE06": {"C": 0.6, "Mg": 0.0, "O": 0.23, "Zr": 0.17}, "DD-PBE0": {"C": 0.59, "Mg": 0.0, "O": 0.23, "Zr": 0.17}, "r²SCAN": {"C": 0.59, "Mg": 0.0, "O": 0.23, "Zr": 0.17}, "PBEsol": {"C": 0.55, "Mg": 0.0, "O": 0.26, "Zr": 0.19}}, "isotopes": {"¹³C": {"I": "1/2", "γ/2π_MHz/T": 10.708, "natural_abundance_percent": 1.07, "tests_on_radicals": {"with s-like spin": {"all_electron_a_in_HSE06_MHz": 288, "VASP's_error_percent": {"HSE06": 1, "r²SCAN": 9, "PBEsol": 5}}, "with pure p spin": {"all_electron_a_in_HSE06_MHz": 83.2, "VASP's_error_percent": {"HSE06": 5, "r²SCAN": 40, "PBEsol": 19}}, "VASP's_error_in_b_in_HSE06_percent": 3}}, "²⁵Mg": {"I": "5/2", "γ/2π_MHz/T": -2.608, "Q_barn": 0.199, "natural_abundance_percent": 10.0, "tests_on_radicals": {"with s-like spin": {"all_electron_a_in_HSE06_MHz": -177, "VASP's_error_percent": {"HSE06": 0, "r²SCAN": -6, "PBEsol": 0}}, "VASP's_error_in_b_in_HSE06_percent": 1}}, "⁹¹Zr": {"I": "5/2", "γ/2π_MHz/T": -3.975, "Q_barn": -0.176, "natural_abundance_percent": 11.22, "tests_on_radicals": {"with pure d spin": {"all_electron_a_in_HSE06_MHz": 241, "VASP's_error_percent": {"HSE06": 16, "r²SCAN": 58}}, "with s-like spin": {"all_electron_a_in_HSE06_MHz": -255, "VASP's_error_percent": {"HSE06": -12, "r²SCAN": -9, "PBEsol": -10}}, "VASP's_error_in_b_in_HSE06_percent": 0}}, "¹⁷O": {"I": "5/2", "γ/2π_MHz/T": -5.774, "Q_barn": -0.0256, "natural_abundance_percent": 0.038, "tests_on_radicals": {"with s-like spin": {"all_electron_a_in_HSE06_MHz": -275, "VASP's_error_percent": {"HSE06": 3, "r²SCAN": 15, "PBEsol": 6}}, "with pure p spin": {"all_electron_a_in_HSE06_MHz": -58.8, "VASP's_error_percent": {"HSE06": 5, "r²SCAN": 69, "PBEsol": 19}}, "VASP's_error_in_b_in_HSE06_percent": 2}}}, "about_the_shells": "No symmetry was imposed on the runs. The approximate point group has those of the crystal's operations that keep the nearby atoms within 0.07 Å (0.2 Å in a flexible network, if its bonds match), and the main spins and their couplings within 15%, in HSE06 or on a mesh if one was run. Spins and tensors are averaged over it, since the supercell and its k-point often have less symmetry than the defect. Where they split like nuclei by more than that, the group found is too low. A shell is the nuclei of one element that lie about as far from the defect's middle and whose principal values match within about 5% of the largest, by symmetry or by chance. Its values are their mean, and its place, neighbours and axis are those of one of them. Only the defect's own atoms, those with the most spin and the most strongly coupled are given, and none that lies nearly as close to the defect's image in the next cell. The values are for one frozen structure, whose spin can be gathered on fewer atoms than ESR finds. A real centre that hops or tunnels between like distortions shows their average, and one on another of the host's sites may differ.", "approximate_point_group": "C1", "shells": [{"nucleus": "¹³C", "count": 1, "role": "the defect's own and the one with the most spin in HSE06", "place_Å": "-0.63 0.91 -0.04", "neighbours": "1 O at 1.40 Å, 3 Zr at 2.27 to 2.61 Å and 1 Mg at 2.50 Å", "spin_on_each_atom": {"HSE06": 0.599, "DD-PBE0": 0.592, "r²SCAN": 0.594, "PBEsol": 0.548}, "spin_in_its_sphere_in_HSE06": {"s": 0.016, "p": 0.289}, "isotropic_a_MHz": {"HSE06": 38.8, "DD-PBE0": 36.9, "r²SCAN": 95.4, "PBEsol": 35.3}, "core's_part_of_a_in_HSE06_MHz": -62.1, "axial_b_MHz": {"HSE06": 53.9, "DD-PBE0": 53.5, "r²SCAN": 56.4, "PBEsol": 48.7}, "principal_values_in_HSE06_MHz": [147, -19.0, -11.2], "axis_of_b_in_HSE06": "0.63 0.77 -0.03"}, {"nucleus": "²⁵Mg", "count": 1, "role": "the defect's own", "place_Å": "0.75 -0.91 0.98", "from_the_nearest_atom_with_the_most_spin_Å": 2.5, "neighbours": "6 O at 2.03 to 2.43 Å and 1 C at 2.50 Å", "spin_on_each_atom": {"HSE06": 0.003, "DD-PBE0": 0.003, "r²SCAN": 0.002, "PBEsol": 0.003}, "isotropic_a_MHz": {"HSE06": 0.63, "DD-PBE0": 0.6, "r²SCAN": 0.55, "PBEsol": 0.46}, "axial_b_MHz": {"HSE06": -0.13, "DD-PBE0": -0.13, "r²SCAN": -0.12, "PBEsol": -0.12}, "principal_values_in_HSE06_MHz": [0.87, 0.65, 0.36], "quadrupole_coupling_eQVzz/h_MHz": {"HSE06": -4.91, "DD-PBE0": -4.86, "r²SCAN": -4.89, "PBEsol": -4.36}, "η_in_HSE06": 0.81}, {"nucleus": "⁹¹Zr", "count": 1, "place_Å": "-1.89 -1.09 -1.14", "from_the_nearest_atom_with_the_most_spin_Å": 2.61, "neighbours": "6 O at 2.05 to 2.29 Å and 1 C at 2.61 Å", "spin_on_each_atom": {"HSE06": 0.095, "DD-PBE0": 0.094, "r²SCAN": 0.092, "PBEsol": 0.092}, "spin_in_its_sphere_in_HSE06": {"s": 0.014, "p": 0.005, "d": 0.051, "f": 0.001}, "isotropic_a_MHz": {"HSE06": -66.2, "DD-PBE0": -62.9, "r²SCAN": -57.4, "PBEsol": -58.5}, "axial_b_MHz": {"HSE06": -9.4, "DD-PBE0": -9.39, "r²SCAN": -8.97, "PBEsol": -9.04}, "principal_values_in_HSE06_MHz": [-85.0, -57.4, -56.2], "axis_of_b_in_HSE06": "0.62 0.71 0.34", "quadrupole_coupling_eQVzz/h_MHz": {"HSE06": -52.3, "DD-PBE0": -52.2, "r²SCAN": -52.7, "PBEsol": -50.5}, "η_in_HSE06": 0.93}, {"nucleus": "⁹¹Zr", "count": 1, "place_Å": "1.07 1.54 -1.58", "from_the_nearest_atom_with_the_most_spin_Å": 2.38, "neighbours": "6 O at 2.10 to 2.29 Å and 1 C at 2.38 Å", "spin_on_each_atom": {"HSE06": 0.087, "DD-PBE0": 0.088, "r²SCAN": 0.088, "PBEsol": 0.096}, "spin_in_its_sphere_in_HSE06": {"s": 0.013, "p": 0.004, "d": 0.055, "f": 0.001}, "isotropic_a_MHz": {"HSE06": -47.8, "DD-PBE0": -46.2, "r²SCAN": -43.6, "PBEsol": -45.3}, "axial_b_MHz": {"HSE06": -9.59, "DD-PBE0": -9.65, "r²SCAN": -9.41, "PBEsol": -9.98}, "principal_values_in_HSE06_MHz": [-67.0, -39.3, -37.2], "axis_of_b_in_HSE06": "-0.62 0.08 0.78", "quadrupole_coupling_eQVzz/h_MHz": {"HSE06": -47.3, "DD-PBE0": -47.2, "r²SCAN": -47.0, "PBEsol": -46.2}, "η_in_HSE06": 0.44}, {"nucleus": "¹⁷O", "count": 1, "place_Å": "-0.44 0.73 1.34", "from_the_nearest_atom_with_the_most_spin_Å": 1.4, "neighbours": "1 C at 1.40 Å, 1 Mg at 2.05 Å and 2 Zr at 2.12 to 2.53 Å", "spin_on_each_atom": {"HSE06": 0.133, "DD-PBE0": 0.134, "r²SCAN": 0.13, "PBEsol": 0.138}, "spin_in_its_sphere_in_HSE06": {"s": 0.002, "p": 0.103}, "isotropic_a_MHz": {"HSE06": -15.2, "DD-PBE0": -13.6, "r²SCAN": -26.3, "PBEsol": -5.58}, "core's_part_of_a_in_HSE06_MHz": 19.0, "axial_b_MHz": {"HSE06": -22.8, "DD-PBE0": -22.8, "r²SCAN": -21.2, "PBEsol": -22.5}, "principal_values_in_HSE06_MHz": [-60.8, 8.65, 6.56], "axis_of_b_in_HSE06": "0.65 0.76 -0.03", "quadrupole_coupling_eQVzz/h_MHz": {"HSE06": -6.33, "DD-PBE0": -6.28, "r²SCAN": -6.33, "PBEsol": -5.78}, "η_in_HSE06": 0.09}, {"nucleus": "¹⁷O", "count": 1, "place_Å": "-3.17 0.40 0.02", "from_the_nearest_atom_with_the_most_spin_Å": 2.59, "neighbours": "4 Zr at 2.05 to 2.28 Å", "spin_on_each_atom": {"HSE06": 0.02, "DD-PBE0": 0.021, "r²SCAN": 0.021, "PBEsol": 0.023}, "spin_in_its_sphere_in_HSE06": {"s": 0.001, "p": 0.013}, "isotropic_a_MHz": {"HSE06": -12.8, "DD-PBE0": -12.5, "r²SCAN": -14.2, "PBEsol": -11.4}, "core's_part_of_a_in_HSE06_MHz": 2.02, "axial_b_MHz": {"HSE06": -3.06, "DD-PBE0": -3.08, "r²SCAN": -3.32, "PBEsol": -3.33}, "principal_values_in_HSE06_MHz": [-18.9, -9.76, -9.63], "axis_of_b_in_HSE06": "0.95 0.31 0.01", "quadrupole_coupling_eQVzz/h_MHz": {"HSE06": -1.08, "DD-PBE0": -1.08, "r²SCAN": -1.07, "PBEsol": -1.03}, "η_in_HSE06": 0.59}, {"nucleus": "¹⁷O", "count": 1, "place_Å": "-1.11 3.58 0.71", "from_the_nearest_atom_with_the_most_spin_Å": 2.81, "neighbours": "3 Zr at 2.04 to 2.13 Å", "spin_on_each_atom": {"HSE06": 0.008, "DD-PBE0": 0.008, "r²SCAN": 0.008, "PBEsol": 0.008}, "spin_in_its_sphere_in_HSE06": {"s": 0.001, "p": 0.005}, "isotropic_a_MHz": {"HSE06": -4.47, "DD-PBE0": -4.36, "r²SCAN": -4.61, "PBEsol": -3.89}, "core's_part_of_a_in_HSE06_MHz": 0.86, "axial_b_MHz": {"HSE06": -1.41, "DD-PBE0": -1.4, "r²SCAN": -1.49, "PBEsol": -1.35}, "principal_values_in_HSE06_MHz": [-7.28, -3.13, -2.99], "axis_of_b_in_HSE06": "-0.23 0.86 0.46", "quadrupole_coupling_eQVzz/h_MHz": {"HSE06": 0.88, "DD-PBE0": 0.84, "r²SCAN": 0.74, "PBEsol": 0.71}, "η_in_HSE06": 0.92}, {"nucleus": "¹⁷O", "count": 1, "place_Å": "-2.98 -2.14 -2.86", "from_the_nearest_atom_with_the_most_spin_Å": 4.77, "neighbours": "4 Zr at 2.15 to 2.29 Å", "spin_on_each_atom": {"HSE06": 0.007, "DD-PBE0": 0.007, "r²SCAN": 0.007, "PBEsol": 0.008}, "spin_in_its_sphere_in_HSE06": {"s": 0.001, "p": 0.005}, "isotropic_a_MHz": {"HSE06": -4.25, "DD-PBE0": -4.25, "r²SCAN": -4.78, "PBEsol": -4.42}, "core's_part_of_a_in_HSE06_MHz": 0.79, "axial_b_MHz": {"HSE06": -1.1, "DD-PBE0": -1.13, "r²SCAN": -1.22, "PBEsol": -1.26}, "principal_values_in_HSE06_MHz": [-6.46, -3.16, -3.13], "axis_of_b_in_HSE06": "0.41 0.30 0.86", "quadrupole_coupling_eQVzz/h_MHz": {"HSE06": -0.56, "DD-PBE0": -0.55, "r²SCAN": -0.54, "PBEsol": -0.53}, "η_in_HSE06": 0.7}], "agreement_between_methods": {"about": "Each is against HSE06. The overlap is 1 − Σ|s − s′|/Σ(|s| + |s′|) over all atoms, and is 1 where their spins are the same. The counts and the mean are over the shells above that have a principal value of 5 MHz or more in HSE06, and the mean is of the changes' sizes, in the principal value whose axis lies nearest to that of HSE06's largest. DD-PBE0 has nearly HSE06's share of exact exchange in this host, so their agreement is little test.", "DD-PBE0": {"overlap_of_the_atoms'_spins": 0.99, "shells_with_the_same_sign_of_a": "7 of 7", "same_strongest_shell": true, "mean_change_in_the_largest_principal_value_percent": 2}, "r²SCAN": {"overlap_of_the_atoms'_spins": 0.99, "shells_with_the_same_sign_of_a": "7 of 7", "same_strongest_shell": true, "mean_change_in_the_largest_principal_value_percent": 14}, "PBEsol": {"overlap_of_the_atoms'_spins": 0.95, "shells_with_the_same_sign_of_a": "7 of 7", "same_strongest_shell": true, "mean_change_in_the_largest_principal_value_percent": 9}}, "host_crystal": {"space_group": "P2_1/c", "primitive_cell_Å": ["5.1534 0.0000 -0.0098", "0.0000 5.2249 0.0000", "-0.8617 0.0000 5.2606"], "supercell_matrix": [[-1, -2, -1], [1, -2, 1], [-2, 1, 1]], "nearest_image_Å": 12.5}, "run_times": ["a rough start in PBEsol or PBEsol+U, an HSE06 relaxation, and the couplings in HSE06 and then in the three other methods, in VASP (144 atoms): 14,692 s on 16 vCPUs (AMD EPYC)."]}